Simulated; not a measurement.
{"formula": "CaBeB2O5", "space_group": "P2_1/c", "property": "infrared spectrum", "method": {"name": "r²SCAN, from the harmonic vibrations at Γ and the Born charges", "program": "dft", "known_error": "In our tests of r²SCAN on 200 measured infrared and Raman lines of 41 crystals, half of the frequencies were within 1.6% and nine in ten within 7%, soft ones worst, but no intensity was compared with a measurement."}, "notes": ["By symmetry, the optical modes are 27Ag + 27Bg, seen in Raman spectra alone; and 26Au + 25Bu, seen in infrared spectra alone.", "Only a few kinds of bond are examined in naming a mode's motion, so it may also stretch others.", "The lines are at their harmonic, transverse frequencies. Stability away from Γ wasn't calculated. Intensities are areas, averaged over directions and for a mole of the formula as it's written. A relative one has the largest as 100, and is null where symmetry forbids the line. Brackets give the direction of the field that is absorbed. Only the main shares of the kinetic energy are given.", "The remaining notes are on the crystal's structure and ground state.", "The gap in r²SCAN is typically 20 to 30% too narrow, by our tests."], "structure": {"cell": {"a": 5.183, "b": 3.73, "c": 17.171, "beta": 99.62}, "sites": [["Ca", "4e", 0.225, 0.1298, 0.4268], ["Be", "4e", 0.1055, 0.2498, 0.2109], ["B", "4e", 0.2955, 0.5187, 0.5954], ["B", "4e", 0.4032, 0.7336, 0.7874], ["O", "4e", 0.0753, 0.0854, 0.1236], ["O", "4e", 0.16, 0.5358, 0.783], ["O", "4e", 0.2886, 0.7326, 0.5316], ["O", "4e", 0.372, 0.0047, 0.7234], ["O", "4e", 0.4585, 0.6042, 0.3672]], "relaxed_in": "r²SCAN", "starting_structure": "a measured one from the Crystallography Open Database"}, "values": {"infrared_active_lines": 51, "strongest_line_cm-1": 1007, "its_intensity_km_per_mol": 1112, "total_intensity_km_per_mol": 7561, "highest_polar_longitudinal_frequency_cm-1": 1476, "lines": [{"frequency_cm-1": 64, "symmetry": "Ag", "relative_intensity": null, "raman_active": true, "kinetic_energy": "O 46%, Ca 36%"}, {"frequency_cm-1": 88, "symmetry": "Bg", "relative_intensity": null, "raman_active": true, "kinetic_energy": "O 54%, Ca 23%, B 16%"}, {"frequency_cm-1": 109, "symmetry": "Bg", "relative_intensity": null, "raman_active": true, "kinetic_energy": "Ca 70%, O 24%"}, {"frequency_cm-1": 118, "symmetry": "Au (∥ b)", "relative_intensity": 0, "raman_active": false, "kinetic_energy": "Ca 72%, O 22%"}, {"frequency_cm-1": 122, "symmetry": "Bu (⊥ b)", "relative_intensity": 0, "raman_active": false, "kinetic_energy": "Ca 68%, O 25%"}, {"frequency_cm-1": 151, "symmetry": "Au (∥ b)", "relative_intensity": 0, "raman_active": false, "kinetic_energy": "O 66%, Ca 22%"}, {"frequency_cm-1": 151, "symmetry": "Ag", "relative_intensity": null, "raman_active": true, "kinetic_energy": "Ca 72%, O 22%"}, {"frequency_cm-1": 157, "symmetry": "Bu (⊥ b)", "relative_intensity": 11, "raman_active": false, "kinetic_energy": "O 56%, Ca 38%"}, {"frequency_cm-1": 159, "symmetry": "Ag", "relative_intensity": null, "raman_active": true, "kinetic_energy": "Ca 65%, O 27%"}, {"frequency_cm-1": 162, "symmetry": "Bg", "relative_intensity": null, "raman_active": true, "kinetic_energy": "O 62%, Ca 15%"}, {"frequency_cm-1": 167, "symmetry": "Bu (⊥ b)", "relative_intensity": 18, "raman_active": false, "kinetic_energy": "Ca 56%, O 36%"}, {"frequency_cm-1": 173, "symmetry": "Bg", "relative_intensity": null, "raman_active": true, "kinetic_energy": "Ca 67%, O 28%"}, {"frequency_cm-1": 173, "symmetry": "Au (∥ b)", "relative_intensity": 19, "raman_active": false, "kinetic_energy": "Ca 69%, O 26%"}, {"frequency_cm-1": 187, "symmetry": "Au (∥ b)", "relative_intensity": 2, "raman_active": false, "kinetic_energy": "O 70%, Ca 21%"}, {"frequency_cm-1": 201, "symmetry": "Ag", "relative_intensity": null, "raman_active": true, "kinetic_energy": "O 75%"}, {"frequency_cm-1": 202, "symmetry": "Bg", "relative_intensity": null, "raman_active": true, "kinetic_energy": "O 68%, Ca 20%"}, {"frequency_cm-1": 208, "symmetry": "Ag", "relative_intensity": null, "raman_active": true, "kinetic_energy": "O 81%"}, {"frequency_cm-1": 226, "symmetry": "Bu (⊥ b)", "relative_intensity": 4, "raman_active": false, "kinetic_energy": "O 70%, Ca 18%"}, {"frequency_cm-1": 238, "symmetry": "Au (∥ b)", "relative_intensity": 0, "raman_active": false, "kinetic_energy": "O 62%, Ca 31%"}, {"frequency_cm-1": 239, "symmetry": "Bg", "relative_intensity": null, "raman_active": true, "kinetic_energy": "O 89%"}, {"frequency_cm-1": 243, "symmetry": "Ag", "relative_intensity": null, "raman_active": true, "kinetic_energy": "Ca 59%, O 37%"}, {"frequency_cm-1": 247, "symmetry": "Bu (⊥ b)", "relative_intensity": 6, "raman_active": false, "kinetic_energy": "O 64%, Ca 31%"}, {"frequency_cm-1": 250, "symmetry": "Bg", "relative_intensity": null, "raman_active": true, "kinetic_energy": "Ca 78%, O 18%"}, {"frequency_cm-1": 253, "symmetry": "Ag", "relative_intensity": null, "raman_active": true, "kinetic_energy": "O 61%, Ca 35%"}, {"frequency_cm-1": 256, "symmetry": "Au (∥ b)", "relative_intensity": 0, "raman_active": false, "kinetic_energy": "O 66%, Ca 29%"}, {"frequency_cm-1": 257, "symmetry": "Bu (⊥ b)", "relative_intensity": 4, "raman_active": false, "kinetic_energy": "O 77%"}, {"frequency_cm-1": 275, "symmetry": "Bg", "relative_intensity": null, "raman_active": true, "kinetic_energy": "O 75%"}, {"frequency_cm-1": 286, "symmetry": "Ag", "relative_intensity": null, "raman_active": true, "kinetic_energy": "O 93%"}, {"frequency_cm-1": 291, "symmetry": "Au (∥ b)", "relative_intensity": 0, "raman_active": false, "kinetic_energy": "O 93%"}, {"frequency_cm-1": 295, "symmetry": "Bg", "relative_intensity": null, "raman_active": true, "kinetic_energy": "O 88%"}, {"frequency_cm-1": 315, "symmetry": "Bu (⊥ b)", "relative_intensity": 8, "raman_active": false, "kinetic_energy": "O 78%"}, {"frequency_cm-1": 364, "symmetry": "Au (∥ b)", "relative_intensity": 0, "raman_active": false, "kinetic_energy": "O 82%"}, {"frequency_cm-1": 370, "symmetry": "Ag", "relative_intensity": null, "raman_active": true, "kinetic_energy": "O 78%"}, {"frequency_cm-1": 398, "symmetry": "Bu (⊥ b)", "relative_intensity": 3, "raman_active": false, "kinetic_energy": "O 86%"}, {"frequency_cm-1": 399, "symmetry": "Ag", "relative_intensity": null, "raman_active": true, "kinetic_energy": "O 75%, B 21%"}, {"frequency_cm-1": 401, "symmetry": "Bg", "relative_intensity": null, "raman_active": true, "kinetic_energy": "O 85%"}, {"frequency_cm-1": 422, "symmetry": "Au (∥ b)", "relative_intensity": 0, "raman_active": false, "kinetic_energy": "O 59%, B 21%, Ca 18%"}, {"frequency_cm-1": 446, "symmetry": "Ag", "relative_intensity": null, "raman_active": true, "kinetic_energy": "O 94%"}, {"frequency_cm-1": 446, "symmetry": "Au (∥ b)", "relative_intensity": 0, "raman_active": false, "kinetic_energy": "O 91%"}, {"frequency_cm-1": 456, "symmetry": "Bu (⊥ b)", "relative_intensity": 0, "raman_active": false, "kinetic_energy": "O 91%"}, {"frequency_cm-1": 456, "symmetry": "Bg", "relative_intensity": null, "raman_active": true, "kinetic_energy": "O 92%"}, {"frequency_cm-1": 489, "symmetry": "Bu (⊥ b)", "relative_intensity": 2, "raman_active": false, "kinetic_energy": "O 79%, B 18%"}, {"frequency_cm-1": 492, "symmetry": "Bg", "relative_intensity": null, "raman_active": true, "kinetic_energy": "O 81%, B 16%"}, {"frequency_cm-1": 511, "symmetry": "Au (∥ b)", "relative_intensity": 2, "raman_active": false, "kinetic_energy": "O 68%, Be 25%"}, {"frequency_cm-1": 511, "symmetry": "Ag", "relative_intensity": null, "raman_active": true, "kinetic_energy": "O 69%, Be 25%"}, {"frequency_cm-1": 556, "symmetry": "Au (∥ b)", "relative_intensity": 0, "raman_active": false, "kinetic_energy": "O 68%, B 21%"}, {"frequency_cm-1": 557, "symmetry": "Ag", "relative_intensity": null, "raman_active": true, "kinetic_energy": "O 67%, B 21%"}, {"frequency_cm-1": 562, "symmetry": "Bu (⊥ b)", "relative_intensity": 2, "raman_active": false, "kinetic_energy": "O 58%, Be 31%"}, {"frequency_cm-1": 564, "symmetry": "Bg", "relative_intensity": null, "raman_active": true, "kinetic_energy": "O 57%, Be 31%"}, {"frequency_cm-1": 567, "symmetry": "Au (∥ b)", "relative_intensity": 9, "raman_active": false, "kinetic_energy": "O 46%, Be 45%"}, {"frequency_cm-1": 569, "symmetry": "Ag", "relative_intensity": null, "raman_active": true, "kinetic_energy": "O 49%, Be 43%"}, {"frequency_cm-1": 582, "symmetry": "Bu (⊥ b)", "relative_intensity": 2, "raman_active": false, "kinetic_energy": "O 55%, Be 29%, B 16%"}, {"frequency_cm-1": 589, "symmetry": "Bg", "relative_intensity": null, "raman_active": true, "kinetic_energy": "O 55%, Be 27%, B 17%"}, {"frequency_cm-1": 611, "symmetry": "Ag", "relative_intensity": null, "raman_active": true, "kinetic_energy": "O 69%, B 25%"}, {"frequency_cm-1": 614, "symmetry": "Au (∥ b)", "relative_intensity": 0, "raman_active": false, "kinetic_energy": "O 71%, B 25%"}, {"frequency_cm-1": 661, "symmetry": "Bg", "relative_intensity": null, "raman_active": true, "kinetic_energy": "O 75%, B 21%"}, {"frequency_cm-1": 664, "symmetry": "Bu (⊥ b)", "relative_intensity": 2, "raman_active": false, "kinetic_energy": "O 74%, B 23%"}, {"frequency_cm-1": 690, "symmetry": "Ag", "relative_intensity": null, "raman_active": true, "kinetic_energy": "O 65%, B 34%"}, {"frequency_cm-1": 692, "symmetry": "Au (∥ b)", "relative_intensity": 13, "raman_active": false, "kinetic_energy": "O 67%, B 31%"}, {"frequency_cm-1": 698, "symmetry": "Au (∥ b)", "relative_intensity": 12, "raman_active": false, "kinetic_energy": "B 77%, O 21%"}, {"frequency_cm-1": 699, "symmetry": "Ag", "relative_intensity": null, "raman_active": true, "kinetic_energy": "B 73%, O 24%"}, {"frequency_cm-1": 700, "symmetry": "Bu (⊥ b)", "relative_intensity": 9, "raman_active": false, "kinetic_energy": "O 56%, B 26%, Be 18%"}, {"frequency_cm-1": 703, "symmetry": "Bu (⊥ b)", "relative_intensity": 1, "raman_active": false, "kinetic_energy": "B 48%, O 44%"}, {"frequency_cm-1": 704, "symmetry": "Bg", "relative_intensity": null, "raman_active": true, "kinetic_energy": "O 57%, B 27%, Be 15%"}, {"frequency_cm-1": 709, "symmetry": "Bg", "relative_intensity": null, "raman_active": true, "kinetic_energy": "B 45%, O 43%"}, {"frequency_cm-1": 760, "symmetry": "Bg", "relative_intensity": null, "raman_active": true, "kinetic_energy": "O 52%, Be 47%"}, {"frequency_cm-1": 760, "symmetry": "Bu (⊥ b)", "relative_intensity": 22, "raman_active": false, "kinetic_energy": "O 52%, Be 47%"}, {"frequency_cm-1": 761, "symmetry": "Au (∥ b)", "relative_intensity": 16, "raman_active": false, "kinetic_energy": "O 61%, Be 27%"}, {"frequency_cm-1": 763, "symmetry": "Ag", "relative_intensity": null, "raman_active": true, "kinetic_energy": "O 60%, Be 28%"}, {"frequency_cm-1": 792, "symmetry": "Au (∥ b)", "relative_intensity": 8, "raman_active": false, "kinetic_energy": "O 75%, Be 18%"}, {"frequency_cm-1": 792, "symmetry": "Ag", "relative_intensity": null, "raman_active": true, "kinetic_energy": "O 76%, Be 17%"}, {"frequency_cm-1": 797, "symmetry": "Au (∥ b)", "relative_intensity": 0, "raman_active": false, "kinetic_energy": "Be 55%, O 42%"}, {"frequency_cm-1": 798, "symmetry": "Ag", "relative_intensity": null, "raman_active": true, "kinetic_energy": "Be 55%, O 41%"}, {"frequency_cm-1": 835, "symmetry": "Au (∥ b)", "relative_intensity": 4, "raman_active": false, "kinetic_energy": "Be 46%, O 40%"}, {"frequency_cm-1": 835, "symmetry": "Bu (⊥ b)", "relative_intensity": 25, "raman_active": false, "kinetic_energy": "O 62%, Be 36%"}, {"frequency_cm-1": 836, "symmetry": "Ag", "relative_intensity": null, "raman_active": true, "kinetic_energy": "Be 45%, O 42%"}, {"frequency_cm-1": 849, "symmetry": "Bg", "relative_intensity": null, "raman_active": true, "kinetic_energy": "O 47%, Be 39%"}, {"frequency_cm-1": 849, "symmetry": "Bu (⊥ b)", "relative_intensity": 5, "raman_active": false, "kinetic_energy": "O 57%, Be 25%, B 18%"}, {"frequency_cm-1": 854, "symmetry": "Bg", "relative_intensity": null, "raman_active": true, "kinetic_energy": "O 75%, Be 20%"}, {"frequency_cm-1": 861, "symmetry": "Ag", "relative_intensity": null, "raman_active": true, "kinetic_energy": "O 55%, B 32%", "motion": "stretches B–O"}, {"frequency_cm-1": 861, "symmetry": "Au (∥ b)", "relative_intensity": 37, "raman_active": false, "kinetic_energy": "O 55%, B 32%", "motion": "stretches B–O"}, {"frequency_cm-1": 872, "symmetry": "Bu (⊥ b)", "relative_intensity": 74, "raman_active": false, "kinetic_energy": "O 53%, Be 32%"}, {"frequency_cm-1": 874, "symmetry": "Bg", "relative_intensity": null, "raman_active": true, "kinetic_energy": "O 61%, Be 26%"}, {"frequency_cm-1": 938, "symmetry": "Au (∥ b)", "relative_intensity": 18, "raman_active": false, "kinetic_energy": "O 62%, B 36%", "motion": "stretches B–O"}, {"frequency_cm-1": 938, "symmetry": "Ag", "relative_intensity": null, "raman_active": true, "kinetic_energy": "O 62%, B 36%", "motion": "stretches B–O"}, {"frequency_cm-1": 978, "symmetry": "Bu (⊥ b)", "relative_intensity": 34, "raman_active": false, "kinetic_energy": "O 81%, B 18%", "motion": "stretches B–O"}, {"frequency_cm-1": 983, "symmetry": "Bg", "relative_intensity": null, "raman_active": true, "kinetic_energy": "O 82%, B 17%", "motion": "stretches B–O"}, {"frequency_cm-1": 1007, "symmetry": "Bu (⊥ b)", "relative_intensity": 100, "raman_active": false, "kinetic_energy": "B 45%, O 40%", "motion": "stretches B–O"}, {"frequency_cm-1": 1023, "symmetry": "Bu (⊥ b)", "relative_intensity": 2, "raman_active": false, "kinetic_energy": "B 68%, O 23%", "motion": "stretches B–O"}, {"frequency_cm-1": 1023, "symmetry": "Bg", "relative_intensity": null, "raman_active": true, "kinetic_energy": "B 69%, O 21%", "motion": "stretches B–O"}, {"frequency_cm-1": 1067, "symmetry": "Au (∥ b)", "relative_intensity": 10, "raman_active": false, "kinetic_energy": "O 57%, B 35%", "motion": "stretches B–O"}, {"frequency_cm-1": 1068, "symmetry": "Ag", "relative_intensity": null, "raman_active": true, "kinetic_energy": "O 57%, B 35%", "motion": "stretches B–O"}, {"frequency_cm-1": 1094, "symmetry": "Bg", "relative_intensity": null, "raman_active": true, "kinetic_energy": "B 53%, Be 24%, O 23%", "motion": "stretches B–O"}, {"frequency_cm-1": 1117, "symmetry": "Bu (⊥ b)", "relative_intensity": 36, "raman_active": false, "kinetic_energy": "B 64%, O 24%", "motion": "stretches B–O"}, {"frequency_cm-1": 1117, "symmetry": "Ag", "relative_intensity": null, "raman_active": true, "kinetic_energy": "B 68%, O 20%", "motion": "stretches B–O"}, {"frequency_cm-1": 1117, "symmetry": "Au (∥ b)", "relative_intensity": 6, "raman_active": false, "kinetic_energy": "B 68%, O 19%", "motion": "stretches B–O"}, {"frequency_cm-1": 1174, "symmetry": "Bg", "relative_intensity": null, "raman_active": true, "kinetic_energy": "B 55%, O 34%", "motion": "stretches B–O"}, {"frequency_cm-1": 1257, "symmetry": "Bg", "relative_intensity": null, "raman_active": true, "kinetic_energy": "B 72%, O 28%", "motion": "stretches B–O"}, {"frequency_cm-1": 1258, "symmetry": "Ag", "relative_intensity": null, "raman_active": true, "kinetic_energy": "B 71%, O 28%", "motion": "stretches B–O"}, {"frequency_cm-1": 1259, "symmetry": "Bu (⊥ b)", "relative_intensity": 61, "raman_active": false, "kinetic_energy": "B 72%, O 28%", "motion": "stretches B–O"}, {"frequency_cm-1": 1261, "symmetry": "Au (∥ b)", "relative_intensity": 1, "raman_active": false, "kinetic_energy": "B 71%, O 28%", "motion": "stretches B–O"}, {"frequency_cm-1": 1389, "symmetry": "Bu (⊥ b)", "relative_intensity": 57, "raman_active": false, "kinetic_energy": "B 72%, O 27%", "motion": "stretches B–O"}, {"frequency_cm-1": 1395, "symmetry": "Ag", "relative_intensity": null, "raman_active": true, "kinetic_energy": "B 73%, O 27%", "motion": "stretches B–O"}, {"frequency_cm-1": 1396, "symmetry": "Bg", "relative_intensity": null, "raman_active": true, "kinetic_energy": "B 73%, O 27%", "motion": "stretches B–O"}, {"frequency_cm-1": 1440, "symmetry": "Au (∥ b)", "relative_intensity": 32, "raman_active": false, "kinetic_energy": "B 70%, O 29%", "motion": "stretches B–O"}]}, "ground_state": {"method": "r²SCAN", "program": "dft", "energy_above_hull_meV_per_atom": 0, "magnetic_order": "none"}, "notes_on_the_results": {"notes": ["The Born charges, as means over directions and each element's atoms, are 2.48 for Ca, 1.84 for Be, 2.25 for B and −1.76 for O. A line's dipole needn't follow from the mean Born charges, since their principal values run from 0.90 to 2.82 for B and from −2.59 to −1.11 for O."]}, "run_times": {"this_property": ["r²SCAN DFPT Γ-point phonons, permittivity and Born charges with their ground state (36 atoms, 32 k-points, further k-points of its own for the field's response): 3.5 min on 16 vCPUs (Intel Xeon)."]}}